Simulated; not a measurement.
{"formula": "Rb2(N3)I", "space_group": "P4/mbm", "property": "electric field gradients and quadrupole couplings", "method": {"name": "r²SCAN+rVV10", "program": "dft", "known_error": "In our tests on 74 crystals, 83 quadrupole couplings of various elements lay typically 10% from the measured ones, and within 25% four times in five, though small ones can be far off."}, "notes": ["The gradients are for atoms at rest. Vzz is the tensor's principal value of largest size. A coupling is the size of eQVzz/h, for the isotope's tabulated quadrupole moment Q (Stone, IAEA, INDC(NDS)-0833, 2021). A site's number counts its element's sites in the structure's order.", "Spin–orbit coupling is left out, which can move the gradients at and beside I. In our tests it moved some heavy elements' by next to nothing, and Bi's in Bi₂Se₃ by over half.", "The remaining notes are on the crystal's structure and ground state.", "r²SCAN makes azides too stable beside N₂. So an azide can seem stable though the real one would release energy by giving off N₂.", "The gap in r²SCAN+rVV10 is typically 20 to 30% too narrow, by our tests.", "With spin–orbit coupling a gap in r²SCAN+rVV10 is usually too narrow, so it needn't be nearer the real one than the gap without."], "values": {"sites": {"Rb": {"Vzz_1e21_V_per_m2": 0.52, "asymmetry": 0.0, "isotope": "87Rb", "quadrupole_coupling_size_MHz": 1.69, "highest_NQR_line_MHz": 0.846}, "N1": {"Vzz_1e21_V_per_m2": -1.43, "asymmetry": 0.0, "isotope": "14N", "quadrupole_coupling_size_MHz": 0.709, "highest_NQR_line_MHz": 0.533}, "N2": {"Vzz_1e21_V_per_m2": 4.2, "asymmetry": 0.04, "isotope": "14N", "quadrupole_coupling_size_MHz": 2.07, "highest_NQR_line_MHz": 1.57}, "I": {"Vzz_1e21_V_per_m2": 2.23, "asymmetry": 0.48, "Vzz_axis": "along c (towards a neighbouring N)", "isotope": "127I", "quadrupole_coupling_size_MHz": 37.2, "highest_NQR_line_MHz": 10.7}}}, "structure": {"cell": {"a": 6.218, "c": 7.924}, "sites": [["Rb", "4e", 0, 0, 0.2631], ["N", "2c", 0, 0.5, 0.5], ["N", "4h", 0.1339, 0.6339, 0.5], ["I", "2d", 0, 0.5, 0]], "relaxed_in": "r²SCAN+rVV10", "starting_structure": "a calculated one from the Materials Project"}, "ground_state": {"method": "r²SCAN+rVV10", "program": "dft", "energy_above_hull_meV_per_atom": 0, "magnetic_order": "none"}, "notes_on_the_results": {"notes": ["By Löwdin's projections, I's p orbital along the axis of Vzz holds 1.91 electrons, and the two across it 1.91 each on average. These counts move charge from anions to cations, so they compare only between sites with like neighbours, and to about 0.03 electron. In our tests an imbalance of under 0.2 electron followed the gradient poorly."]}, "run_times": {"this_property": ["r²SCAN+rVV10 single point with electric field gradients (12 atoms, 150 k-points): 15 s on 4 vCPUs (AMD EPYC).", "r²SCAN+rVV10 single point (12 atoms, 150 k-points): 14 s on 4 vCPUs (AMD EPYC).", "Together these used 1.9 vCPU-minutes."]}}